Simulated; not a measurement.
{"formula": "Cu3TeS3F", "space_group": "R3m", "property": "large polarons", "method": {"name": "r²SCAN, by Fröhlich's model and Feynman's solution of it, from the band masses, the Born charges and the vibrations at Γ", "program": "dft", "known_error": "In our tests on six simple semiconductors and halides, the electrons' coupling lay within 20% of the value that follows from measurements in five (listed by Devreese, arXiv:cond-mat/0004497) and was half of it in CuCl (whose measured phonon we took from memory), and holes, edges of d or f bands and compounds of Pb, Bi or Po weren't tested."}, "notes": ["Spin–orbit coupling is left out. Where an edge is made of the levels of Te, other than s levels, it can change that carrier's mass severalfold, and the other values change with the mass.", "Masses are in electron masses, at the polar phonons' energy from each band edge, and α is the Fröhlich coupling. The model leaves out short-range forces, which can trap a carrier whatever its α.", "Here k is in the reciprocal vectors of the cell that is given.", "The remaining notes are on the crystal's structure and ground state.", "r²SCAN puts Cu's and Ag's filled d levels too high, so such a compound's gap is typically 0.6 to 1.1 eV too narrow, and can close."], "caution": "Some of these results are doubtful; see the notes after them.", "structure": {"cell": {"a": 7.176, "c": 9.945}, "sites": [["Cu", "9b", 0.1592, 0.8408, 0], ["Te", "3a", 0, 0, 0.6603], ["S", "9b", 0.1719, 0.8281, 0.7723], ["F", "3a", 0, 0, 0.3532]], "relaxed_in": "r²SCAN", "starting_structure": "a calculated one from the Open Quantum Materials Database"}, "values": {"electron_frohlich_coupling": 0.725, "electron_polaron_binding_meV": 15, "electron_polaron_mass_m_e": 0.6, "hole_frohlich_coupling": 0.775, "hole_polaron_binding_meV": 16, "hole_polaron_mass_m_e": 0.82, "mean_longitudinal_polar_phonon_meV": 20}, "ground_state": {"method": "r²SCAN", "program": "dft", "energy_above_hull_meV_per_atom": 91, "magnetic_order": "none"}, "notes_on_the_results": {"notes": ["ε∞ is 9.61 and ε₀ is 14.4, and 1/ε∞ − 1/ε₀, as a mean over directions, is 0.0335. The longitudinal polar modes that screen most lie between 7 and 41 meV. One mean stands for them only roughly.", "Electrons, at the zone-boundary point k = (0.5, 0, 0.5): the conductivity mass is 0.50, and α uses ⟨√m⟩² = 0.64. Summed over the polar modes, α is 0.73, and with a mean phonon of 20 meV the length √(ħ/2mω) is 17.1 Å. The polaron is bound by 14.9 meV, and its mass is 0.60. With the band's anisotropy, the coupling is taken to add to the polaron's mass as α = 0.97 would in a round band. By direction and band, the masses run from about 0.23 to 2.8 or more, so one mass stands for them only roughly. Another valley at a point near k = (0, 0, 0.83), 0.12 eV further from the gap, is left out.", "Holes, at the zone-boundary point k = (0, 0, 1.5): the conductivity mass is 0.72, and α uses ⟨√m⟩² = 0.72. Summed over the polar modes, α is 0.77, and with a mean phonon of 20 meV the length √(ħ/2mω) is 16.1 Å. The polaron is bound by 15.9 meV, and its mass is 0.82.", "With so narrow a calculated gap, ε∞ and a light band's mass can be far off, and the polarons' values with them."]}, "run_times": {"this_property": ["r²SCAN DFPT Γ-point phonons, permittivity and Born charges with their ground state (8 atoms, 175 k-points, 432-point k-mesh for the density and further k-points of its own for the field's response): 5.2 min on 16 vCPUs (Intel Xeon).", "r²SCAN single point with band energies, 6 runs (8 atoms, 175 k-points): from 4 s (bands at 1 k-point) to 10 s (bands at 98 k-points) on 4 vCPUs (AMD EPYC), summing to 40 s.", "Together these used 85 vCPU-minutes."]}}